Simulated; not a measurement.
{"formula": "NiPd2I6", "space_group": "C2/m", "property": "electric field gradients and quadrupole couplings", "method": {"name": "r²SCAN+U+rVV10 (U = 2.4 eV on Ni)", "program": "our DFT code", "known_error": "In our tests on 74 crystals, none a known magnet or with a U, 83 quadrupole couplings lay typically 10% from the measured ones, but small ones can be far off, and in four salts with nearly degenerate d orbitals Fe's Mössbauer splittings were mostly 1.6 to 3 times too large."}, "notes": ["The gradients are for atoms at rest. Vzz is the tensor's principal value of largest size. A coupling is the size of eQVzz/h, for the isotope's tabulated quadrupole moment Q (Stone, IAEA, INDC(NDS)-0833, 2021). A site's number counts its element's sites in the structure's order.", "Spin–orbit coupling is left out, which can move the gradients at and beside I. In our tests it moved some heavy elements' by next to nothing, and Bi's in Bi₂Se₃ by over half.", "The gradient at Ni is less sure than the known error says. In our repeats of gradients over 0.3 × 10²¹ V/m² that passed our other checks, our DFT code's and VASP's sizes differed by over a quarter at 17 of 48 sites of Ni and 12 of 44 of Ir, against 4% of all others.", "The gradients are those of the magnetic state, whose order, uneven filling of the orbitals or slight distortion can give a site a gradient or an asymmetry that the structure's symmetry forbids. Where it makes a site's atoms differ, the largest is given. An NQR line leaves out the hyperfine field of that order, which would split it.", "The remaining notes are on the crystal's structure and ground state.", "r²SCAN+U+rVV10 can choose the wrong magnetic order, or give one to a crystal that really has none."], "caution": "Some of these results are doubtful; see the notes after them.", "structure": {"cell": {"a": 14.356, "b": 3.855, "c": 11.578, "beta": 114.18}, "sites": [["Ni", "2a", 0, 0, 0], ["Pd", "4i", 0.284, 0, 0.6757], ["I", "4i", 0.0804, 0, 0.2742], ["I", "4i", 0.3507, 0, 0.3702], ["I", "4i", 0.3709, 0, 0.0049]], "relaxed_in": "r²SCAN+U+rVV10 (U = 2.4 eV on Ni)", "starting_structure": "a calculated one from the Alexandria database"}, "values": {"sites": {"Ni": {"Vzz_1e21_V_per_m2": 10.1, "asymmetry": 0.07, "isotope": "61Ni", "quadrupole_coupling_size_MHz": 39.7, "highest_NQR_line_MHz": 19.9}, "Pd": {"Vzz_1e21_V_per_m2": null}, "I1": {"Vzz_1e21_V_per_m2": -39.3, "asymmetry": 0.04, "Vzz_axis": "along c", "isotope": "127I", "quadrupole_coupling_size_MHz": 654, "highest_NQR_line_MHz": 196}, "I2": {"Vzz_1e21_V_per_m2": -59.0, "asymmetry": 0.06, "Vzz_axis": "at 89° to its shortest bond (to Pd)", "isotope": "127I", "quadrupole_coupling_size_MHz": 981, "highest_NQR_line_MHz": 294}, "I3": {"Vzz_1e21_V_per_m2": -23.7, "asymmetry": 0.42, "Vzz_axis": "at 86° to its shortest bond (to Ni)", "isotope": "127I", "quadrupole_coupling_size_MHz": 393, "highest_NQR_line_MHz": 114}}}, "ground_state": {"method": "r²SCAN+U+rVV10", "program": "our DFT code", "energy_above_hull_meV_per_atom": 65, "magnetic_order": "antiferromagnetic"}, "notes_on_the_results": {"notes": ["In 10²¹ V/m², Vzz comes out as −18.2 (asymmetry 0.07) at Pd. That isn't given as a value, since it's what is left of large parts that cancel, on which our codes have disagreed.", "By Löwdin's projections, I1's p orbital along the axis of Vzz holds 1.88 electrons, and the two across it 1.60 each on average; I2's p orbital along the axis of Vzz holds 1.97 electrons, and the two across it 1.58 each on average; I3's p orbital along the axis of Vzz holds 1.92 electrons, and the two across it 1.75 each on average. These counts move charge from anions to cations, so they compare only between sites with like neighbours, and to about 0.03 electron. In our tests such counts followed large changes of a gradient, but not always those of about 10%.", "At Ni, a coarser mesh of k-points may change the gradient by up to a quarter, or by 0.04 × 10²¹ V/m² where it is small.", "The remaining notes are on the crystal's structure and ground state.", "The crystal's relaxation moved far from the starting structure.", "The electrons with a U may settle in several states, and this is the lowest that a search found in this cell.", "The crystal comes out as a metal with its U, which suits insulators: a U favours moments, and an order of charges or orbitals that would open a gap can be missed.", "Spin–orbit coupling takes the ground state's density of states at the Fermi level from 0.08 to 0.11 per eV per atom."]}, "run_times": {"this_property": ["Our DFT code, r²SCAN+U+rVV10 single point with electric field gradients, 2 runs (18 atoms, spin-polarised): 89 s (168 k-points) and 3.3 min (336 k-points) on 16 vCPUs (Intel Xeon).", "Our DFT code, r²SCAN+U+rVV10 single point (18 atoms, 200 k-points, spin-polarised): 91 s on 16 vCPUs (AMD EPYC).", "Together these used 1.7 vCPU-hours."]}}